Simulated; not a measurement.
{"property": "how strain changes a hop's barrier", "host": "fcc Ir", "formula": "Ir", "defect": "Zn on a site of Ir paired with a vacancy of Ir", "symbol": "Zn_Ir–v_Ir", "method": "Plane-wave PAW DFT, in a supercell of 108 sites with 4×4×4 k-points, Methfessel–Paxton smearing of 0.2 eV and the defect's own symmetry, at 0 K and without vibrations, dispersion or spin–orbit coupling. The starts are the lowest form and the highest saddle of the lowest path for long-range travel that a search with elastic bands had found in r²SCAN, without strain and with an older build. That path keeps the vacancy within 3.9 Å of the guest. PBEsol relaxed the atoms to 0.005 eV/Å without strain, and to 0.01 at each strain of the series. The saddle, to twice those forces, came from a minimum-mode search on 2×2×2 k-points that tested its curvature and order once but not its ends, and was mostly followed by relaxations across that mode and our own Newton steps along it. r²SCAN and RPBE each moved the atoms again, without strain. Each method has its own lattice and elastic constants, and its cutoff's middle is 390 eV in PBEsol, 570 eV in r²SCAN and 390 eV in RPBE. Each relaxed cell was searched for lower electronic states of that symmetry. A strained one starts from the unstrained structure and magnetic order, so another form may come lower under strain. Dipoles come from the stress less the perfect supercell's, averaged over the defect's own symmetry.", "known_error": "This kind missed its check against measurements. The main methods missed five measured migration volumes, all small and four of them in metals, by 93% of their mean size on average, and one in its sign. PBEsol came within 15% on average of ten activation volumes of diffusion in Cu, Ag, Au and Al, but those are mostly the vacancy's formation. Five interstitials' anisotropies at rest in bcc metals came within 4% on average, though four were measured only as one range. No compound or saddle's anisotropy was checked. The k-mesh suits the barrier and the migration volume, in which its error mostly cancels, but is coarse for each state's own relaxation volume and dipole. ", "definitions": "Strain and stress are positive in tension. The conventional cell's a lies along x and its b in the plane of x and y, and tensors are listed as xx, yy, zz, yz, xz and xy. The elastic dipole is minus the formation energy's slope in the strain, with the atoms' chemical potentials fixed. The relaxation volume is that energy's slope in the pressure, where 1 Å³ is 6.24 meV/GPa. It's the crystal's change of volume at a fixed number of sites. An atom's listed neighbours are only its nearest, and may leave out bonds that are over about a tenth longer. So these volumes and the series leave out the new site that a vacancy's atom may take elsewhere, which its formation volume and enthalpy would include. The barrier is the saddle's energy over the lowest form's, which needn't lie beside it, and leaves out the defect's formation. The migration dipole is the saddle's less the mean over the lowest form's orientations, and a positive migration volume means that pressure raises the barrier. Under biaxial strain the crystal is a film on the named plane with a free face, and under uniaxial stress a bar along the named direction with free sides, both by linear elasticity. Slopes are for the printed orientation under each equivalent plane or direction. The series takes at each sign the one that lowers the energy most, as if the defect could turn, and does so for the form and the saddle separately, so it gives the easiest copy of this hop, which needn't be enough for long-range travel. The barrier's slopes hold only while a strain splits the lowest form's orientations by less than kT.", "notes": ["The series changes the barrier by more than the margin at which the search met another form. No such rival was strained, so at the larger strains this needn't be the barrier to travel."], "host_crystal": {"space_group": "Fm-3m", "a_b_c_Å": {"PBEsol": [3.83, 3.83, 3.83], "r²SCAN": [3.845, 3.845, 3.845], "RPBE": [3.886, 3.886, 3.886]}, "volume_per_atom_Å3": {"PBEsol": 14.05, "r²SCAN": 14.21, "RPBE": 14.67}, "bulk_modulus_GPa": {"PBEsol": 387, "r²SCAN": 378, "RPBE": 332}, "elastic_constants_in_PBEsol_GPa": {"C11": 649, "C12": 257, "C44": 286}}, "lowest_form": {"structure_in_PBEsol": {"point_group_within_0.04_Å": "mm2", "in_words": "One Zn has 11 Ir at 2.65 to 2.84 Å, and lies on a site of Ir, which in the perfect crystal has 12 neighbours at a mean 2.71 Å. A site of Ir, which in the perfect crystal has 12 neighbours at a mean 2.71 Å, is empty, with 1 Zn at 2.57 Å and 11 Ir at 2.66 to 2.70 Å from its middle.", "nearest_atoms_Å": ["Zn -0.91 -0.91 0.00", "Ir 0.92 -0.99 1.93", "Ir -0.99 0.92 1.93", "Ir 0.92 -0.99 -1.93", "Ir -0.99 0.92 -1.93", "Ir -0.98 2.78 0.00", "Ir 2.78 -0.98 0.00", "Ir 0.91 2.80 1.89", "Ir 2.80 2.80 0.00", "Ir 2.80 0.91 1.89", "Ir 0.91 2.80 -1.89", "Ir 2.80 0.91 -1.89", "Ir -2.90 0.91 0.00", "Ir 0.91 -2.90 0.00", "Ir -2.92 -1.01 1.91", "Ir -1.01 -2.92 1.91", "Ir -2.92 -1.01 -1.91", "Ir -1.01 -2.92 -1.91", "Ir -2.91 -2.91 0.00"]}, "Bader_charges_and_volumes_in_PBEsol": "Zn +0.60 e and 10.3 Å³", "elastic_dipole_eV": {"PBEsol": [-13.6, -13.6, -12.0, 0.0, 0.0, 0.0], "r²SCAN": [-13.5, -13.5, -11.8, 0.0, 0.0, 0.0], "RPBE": [-11.4, -11.4, -9.6, 0.0, 0.0, -0.1]}, "relaxation_volume_Å3": {"PBEsol": -5.4, "r²SCAN": -5.5, "RPBE": -5.2}}, "saddle": {"structure_in_PBEsol": {"point_group_within_0.04_Å": "m", "in_words": "One Zn has 10 Ir at 2.45 to 2.74 Å, and lies 0.21 Å from a site of Ir, which in the perfect crystal has 12 neighbours at a mean 2.71 Å. One Ir lies between the sites, with 1 Zn at 2.45 Å and 3 Ir at 2.45 to 2.52 Å. A site of Ir, which in the perfect crystal has 12 neighbours at a mean 2.71 Å, is empty, with 10 Ir at 2.59 to 2.82 Å and 1 Zn at 2.89 Å from its middle. A second has the same distances.", "nearest_atoms_Å": ["Zn -1.56 -0.75 -0.75", "Ir 0.47 0.22 0.22", "Ir -1.48 1.26 1.26", "Ir 2.57 -0.74 -0.74", "Ir 2.53 1.24 1.24", "Ir -3.31 -2.63 -0.69", "Ir -3.31 -0.69 -2.63", "Ir 0.55 -2.50 -0.63", "Ir 0.55 -0.63 -2.50", "Ir 0.55 3.06 1.17", "Ir 0.55 1.17 3.06", "Ir -3.30 1.25 -0.70", "Ir -3.30 -0.70 1.25", "Ir -1.37 -2.62 -2.62", "Ir 0.55 -2.58 3.12", "Ir 0.55 3.12 -2.58", "Ir -1.36 3.12 -0.70", "Ir -1.36 -0.70 3.12", "Ir 2.45 3.13 -0.70", "Ir 2.45 -0.70 3.13"]}, "Bader_charges_and_volumes_in_PBEsol": "Zn +0.55 e and 9.5 Å³; Ir -0.02 e and 17.5 Å³", "elastic_dipole_eV": {"PBEsol": [1.8, -13.1, -13.1, -2.6, -1.6, -1.6], "r²SCAN": [2.2, -12.4, -12.4, -3.2, -1.5, -1.5], "RPBE": [3.3, -10.5, -10.5, -2.8, -1.3, -1.3]}, "relaxation_volume_Å3": {"PBEsol": -3.4, "r²SCAN": -3.2, "RPBE": -2.8}}, "hop": {"largest_moves_between_its_ends": "Ir by (0.0, 1.9, -1.9) Å", "barrier_eV": {"PBEsol": 2.54, "r²SCAN": 2.44, "RPBE": 2.34}, "migration_dipole_eV": {"PBEsol": [14.9, 0.0, 0.0, -2.6, -1.6, -1.6], "r²SCAN": [15.1, 0.5, 0.5, -3.2, -1.5, -1.5], "RPBE": [14.1, 0.3, 0.3, -2.8, -1.3, -1.3]}, "migration_volume_Å3": {"PBEsol": 2.1, "r²SCAN": 2.3, "RPBE": 2.4}, "slopes_of_the_barrier": {"meV_per_%_of_biaxial_strain": {"(1 1 1)": {"PBEsol": -132, "r²SCAN": -143, "RPBE": -127}, "(1 -1 -1)": {"PBEsol": -68, "r²SCAN": -82, "RPBE": -76}, "(1 1 -1), (1 -1 1)": {"PBEsol": -48, "r²SCAN": -48, "RPBE": -46}}, "meV_per_%_of_strain_under_uniaxial_stress": {"[1 0 0]": {"PBEsol": -148, "r²SCAN": -148, "RPBE": -139}, "[0 1 0], [0 0 1]": {"PBEsol": 42, "r²SCAN": 39, "RPBE": 37}}}, "classical_rates_with_an_assumed_prefactor_of_1e13_per_s": {"at_400_°C": {"log10_of_hops_per_s": {"PBEsol": -6.0, "r²SCAN": -5.2, "RPBE": -4.5}, "factor_at_1_GPa_of_pressure": {"PBEsol": 0.8, "r²SCAN": 0.78, "RPBE": 0.78}, "range_of_the_methods_in_decades": 1.6}}}, "agreement_of_the_methods": "Each of the defect's volumes and slopes has 3 methods. Of the 8 that aren't close to zero, they agree on every sign, and their range is a median 12% of the largest size.", "series_in_PBEsol": {"hydrostatic_pressure": {"volume_change_%": [-1.5, 0.0, 1.5], "pressure_GPa": [6.04, 0.0, -5.57], "lowest_form": {"mean_distance_from_Zn_to_its_11_nearest_Ir_Å": [2.706, 2.724, 2.742], "mean_distance_from_an_empty_site_of_Ir_to_its_neighbours_Å": [2.655, 2.672, 2.69]}, "saddle": {"mean_distance_from_Zn_to_its_10_nearest_Ir_Å": [2.631, 2.648, 2.665], "mean_distance_from_an_empty_site_of_Ir_to_its_neighbours_less_any_that_has_left_its_site_Å": [2.707, 2.723, 2.74]}, "barrier_eV": [2.62, 2.544, 2.47]}, "biaxial_strain_on_(1 1 1)_unless_another_is_named": {"strain_%": [-2.0, -1.0, 0.0, 1.0, 2.0], "stress_GPa": [-19.63, -9.21, 0.0, 8.11, 15.22], "volume_change_per_unit_strain": 1.49, "lowest_form": {"mean_distance_from_Zn_to_its_11_nearest_Ir_Å": [2.687, 2.704, 2.724, 2.744, 2.766], "mean_distance_from_an_empty_site_of_Ir_to_its_neighbours_Å": [2.638, 2.655, 2.672, 2.69, 2.709]}, "saddle": {"plane": ["(1 1 -1)", "(1 1 -1)", null, "(1 1 1)", "(1 1 1)"], "mean_distance_from_Zn_to_its_10_nearest_Ir_Å": [2.624, 2.635, 2.648, 2.669, 2.691], "mean_distance_from_an_empty_site_of_Ir_to_its_neighbours_less_any_that_has_left_its_site_Å": [2.689, 2.707, 2.723, 2.739, 2.755]}, "barrier_eV": [2.592, 2.581, 2.544, 2.409, 2.268]}, "uniaxial_stress_along_[1 0 0]_unless_another_is_named": {"strain_%": [-1.0, 0.0, 1.0], "stress_GPa": [-5.1, 0.0, 4.96], "volume_change_per_unit_strain": 0.43, "lowest_form": {"direction": ["[1 0 0]", null, "[0 0 1]"], "mean_distance_from_Zn_to_its_11_nearest_Ir_Å": [2.72, 2.724, 2.733], "mean_distance_from_an_empty_site_of_Ir_to_its_neighbours_Å": [2.667, 2.672, 2.677]}, "saddle": {"direction": ["[0 1 0]", null, "[1 0 0]"], "mean_distance_from_Zn_to_its_10_nearest_Ir_Å": [2.645, 2.648, 2.656], "mean_distance_from_an_empty_site_of_Ir_to_its_neighbours_less_any_that_has_left_its_site_Å": [2.718, 2.723, 2.727]}, "barrier_eV": [2.5, 2.544, 2.409]}}, "run_times": ["PBEsol relaxation and search for lower states of the perfect supercell, in the DFT code (108 atoms): 64 s on 32 vCPUs (AMD EPYC).", "PBEsol relaxation and search for lower states, in the DFT code (107 atoms): 397 s on 32 vCPUs (Intel Xeon).", "PBEsol relaxations and searches for lower states under strain of the perfect supercell, in the DFT code, 6 runs (108 atoms): 132 to 537 s each on 32 vCPUs (AMD EPYC).", "PBEsol relaxations and searches for lower states under strain, in the DFT code, 3 runs (107 atoms): 989 to 1,937 s each on 32 vCPUs (AMD EPYC, Intel Xeon).", "PBEsol saddle search, in the DFT code (107 atoms): 419 s on 32 vCPUs (AMD EPYC).", "PBEsol saddle search and search for lower states, in the DFT code (107 atoms): 554 s on 32 vCPUs (AMD EPYC).", "PBEsol saddle searches and searches for lower states under strain, in the DFT code, 3 runs (107 atoms): 1,175 to 3,199 s each on 32 vCPUs (AMD EPYC, Intel Xeon).", "r²SCAN relaxation and search for lower states of the perfect supercell, in the DFT code (108 atoms): 136 s on 32 vCPUs (AMD EPYC).", "r²SCAN relaxation and search for lower states, in the DFT code (107 atoms): 876 s on 32 vCPUs (Intel Xeon).", "r²SCAN saddle search and search for lower states, in the DFT code (107 atoms): 1,945 s on 32 vCPUs (Intel Xeon).", "RPBE relaxation and search for lower states of the perfect supercell, in the DFT code (108 atoms): 66 s on 32 vCPUs (AMD EPYC).", "RPBE relaxation and search for lower states, in the DFT code (107 atoms): 552 s on 32 vCPUs (Intel Xeon).", "RPBE saddle search and search for lower states, in the DFT code (107 atoms): 796 s on 32 vCPUs (AMD EPYC)."]}